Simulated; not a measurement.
{"series": "Core levels after a step on several surfaces: H₂ dissociates at a bond to H", "what_changes": "the surface", "about": "These values are gathered from the members' own records, and the series may have further members that aren't given here. A pair of members is compared in the methods that have both. The methods disagree on it if two put it in opposite orders, each by more than any stated margin, and it's otherwise too close to tell if one is within that margin. Signs are counted likewise. A percentage is null where the mean size is within the margin. Agreement between methods doesn't show that they're right.", "quantities": [{"quantity": "shift from the substrate's own line, of a surface atom that the species has changed, in eV", "methods_and_checks": ["Plane-wave PAW DFT in VASP 6.6.1, as the difference of total energies with and without a core hole, corrected on a surface for the hole's periodic images. Each functional takes the same structure, which r²SCAN+rVV10 in our DFT code relaxed, mostly from a learned potential's proposal. Each element's binding energies are tied to one measured line, so the functionals' agreement on their size shows little, and it's their changes between members that test them. The runs have a frozen core, and on our test molecules r²SCAN's 2p shifts of Al, Si, P and S were on average 6 to 7% larger than all-electron PySCF's, by up to 0.6 eV, and some metals' were off by as large a share or more. A small shift whose initial- and final-state parts nearly cancel can be off by a larger one. A member with unlike atoms of an element gives the sort that its note names. Unless the quantity names an element, that atom can be of another element from one member to the next, as the one that binds comes first. Outside metals each face has its own zero, its vacuum level, so a change of binding energy between faces includes that of their potentials, and spectra wouldn't show it as it stands. Members can differ in their site and coverage, and their own records have the known errors."], "members": [{"member": "Mo(110), with half a layer of O in threefold hollows (2×1)", "note": "3d5/2 of surface Mo bonded to 2 H, O and 10 Mo", "r²SCAN": 0.26, "RPBE": 0.22, "PBEsol": 0.2}, {"member": "Ru(0001), with a quarter layer of O in hcp hollows (2×2)", "note": "3d5/2 of surface Ru bonded to 2 H and 9 Ru", "r²SCAN": -0.45, "RPBE": -0.42, "PBEsol": -0.43}, {"member": "W(110), with half a layer of O in threefold hollows (2×1)", "note": "4f7/2 of surface W bonded to 2 H, O and 10 W; its sort is unchecked against measurements", "r²SCAN": 0.24, "RPBE": 0.22, "PBEsol": 0.2}, {"member": "bare Ag(111)", "note": "3d5/2 of surface Ag bonded to 2 H and 9 Ag", "r²SCAN": 0.05, "RPBE": 0.09, "PBEsol": 0.11}, {"member": "bare Al(111)", "note": "2p3/2 of surface Al bonded to H and 9 Al; its sort is unchecked against measurements", "r²SCAN": 0.11, "RPBE": 0.14, "PBEsol": 0.15}, {"member": "bare Au(111)", "note": "4f7/2 of surface Au bonded to 2 H and 9 Au", "r²SCAN": 0.04, "RPBE": 0.06, "PBEsol": 0.07}, {"member": "bare Co(0001)", "note": "2p3/2 of surface Co bonded to 2 H and 9 Co; its own record has a doubt", "r²SCAN": -0.04, "RPBE": -0.15, "PBEsol": -0.18}, {"member": "bare Cu(100)", "note": "2p3/2 of surface Cu bonded to 2 H and 8 Cu", "r²SCAN": -0.01, "RPBE": -0.01, "PBEsol": 0.0}, {"member": "bare Cu(110)", "note": "2p3/2 of surface Cu bonded to 2 H and 7 Cu", "r²SCAN": -0.14, "RPBE": -0.12, "PBEsol": -0.09}, {"member": "bare Cu(111)", "note": "2p3/2 of surface Cu bonded to 2 H and 9 Cu", "r²SCAN": 0.06, "RPBE": 0.07, "PBEsol": 0.09}, {"member": "bare GaAs(110)", "note": "2p3/2 of surface Ga bonded to H and 3 As; its sort is unchecked against measurements", "r²SCAN": -0.22, "HSE06": -0.24, "PBEsol": -0.19}, {"member": "bare GaN(10-10)", "note": "2p3/2 of surface Ga bonded to H and 3 N; its sort is unchecked against measurements", "r²SCAN": 0.28, "HSE06": 0.27, "PBEsol": 0.26}, {"member": "bare Ge(100), with buckled dimers (p(2×2))", "note": "3d5/2 of surface Ge bonded to H and 3 Ge", "r²SCAN": 0.02, "HSE06": 0.02, "PBEsol": 0.01}, {"member": "bare InAs(110)", "note": "3d5/2 of surface In bonded to H and 3 As; its sort is unchecked against measurements", "r²SCAN": -0.16, "HSE06": -0.17, "PBEsol": -0.12}, {"member": "bare InP(110)", "note": "3d5/2 of surface In bonded to H and 3 P; its sort is unchecked against measurements", "r²SCAN": -0.2, "HSE06": -0.21, "PBEsol": -0.15}, {"member": "bare Ir(111)", "note": "4f7/2 of surface Ir bonded to H and 9 Ir", "r²SCAN": -0.27, "RPBE": -0.27, "PBEsol": -0.29}, {"member": "bare Mo(110)", "note": "3d5/2 of surface Mo bonded to 2 H and 10 Mo", "r²SCAN": -0.09, "RPBE": -0.11, "PBEsol": -0.12}, {"member": "bare Ni(111)", "note": "2p3/2 of surface Ni bonded to 2 H and 9 Ni; its own record has a doubt", "r²SCAN": -0.06, "RPBE": -0.04, "PBEsol": -0.05}, {"member": "bare Pt(111)", "note": "4f7/2 of surface Pt bonded to 2 H and 9 Pt; its own record has a doubt", "r²SCAN": -0.08, "RPBE": -0.1, "PBEsol": -0.12}, {"member": "bare Ru(0001)", "note": "3d5/2 of surface Ru bonded to H and 9 Ru", "r²SCAN": -0.32, "RPBE": -0.31, "PBEsol": -0.3}, {"member": "bare Ti(0001)", "note": "2p3/2 of surface Ti bonded to 2 H and 9 Ti; its sort is unchecked against measurements", "r²SCAN": 0.11, "RPBE": 0.11}, {"member": "bare TiN(100)", "note": "2p3/2 of surface Ti bonded to H and 5 N; its sort is unchecked against measurements", "r²SCAN": 0.28, "RPBE": 0.18, "PBEsol": 0.12}, {"member": "bare W(110)", "note": "4f7/2 of surface W bonded to 2 H and 10 W; its sort is unchecked against measurements", "r²SCAN": -0.14, "RPBE": -0.13, "PBEsol": -0.14}, {"member": "bare rutile TiO₂(110)", "note": "2p3/2 of surface Ti bonded to H and 5 O; its own record has a doubt. Its energy was slow to settle, probably as electrons drifted into a level that the hole pulls down, so every functional's value may include some or all of that transfer.", "HSE06": -0.45, "PBEsol": -0.24}, {"member": "bare α-Al₂O₃(0001)", "note": "1s of surface O bonded to H and 3 Al", "r²SCAN": 2.5, "HSE06": 2.51, "PBEsol": 2.37}, {"member": "bare β-Ga₂O₃(010)", "note": "2p3/2 of surface Ga bonded to H and 3 O; its sort is unchecked against measurements", "r²SCAN": 0.09, "HSE06": 0.02, "PBEsol": 0.14}]}]}